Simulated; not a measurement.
{"formula": "Y2Si2O7", "space_group": "P2_1/c", "property": "doping limits", "method": {"name": "r²SCAN supercells of the charged native defects, at one k-point, corrected for their size, and set against HSE06's band edges", "program": "VASP 6.6.1, with our DFT code for the band edges and the permittivity, and pydefect 0.10.1 for the correction", "known_error": "Where two crystals' limits differed by 0.75 eV or more, the one with the lower value had reached the higher measured carrier density in 26 of 26 p-type pairs, mostly against three oxides, and 36 of 47 n-type ones, and in wide gaps the limits can be too hopeful by 0.7 eV or more."}, "notes": ["The limits are from vacancies of Y, Si and O; the vacancy of a whole Si₂O₇ ion; interstitial Y, Si and O; the antisites O on Y, O on Si, Y on O, Si on O, Si on Y and Y on Si. Of the sites of O, only three were calculated. Net charges are in brackets, with any spin. With its electrons paired, each is taken at its usual charges, or, if it has none, at growing charges of both signs, up to one that is too great for it, and beyond 4 only as far as its ions' full charges lead. Unpaired electrons are tried where one of those states has a level for them. A listed state needn't be the defect's stable one anywhere in the gap, and at a high charge may include carriers that the host traps beside it. No molecular ion was calculated as an interstitial. The supercell has 88 atoms, and its images lie 10.4 Å apart. There, at one mean-value k-point, away from Γ, VASP relaxed 116 defect structures with PBEsol, and then, with r²SCAN, each defect's best at each charge that it held. A relaxation stops, often at its first step in the second functional, once it is predicted to gain under 4 meV more in the first or 8 meV in the second, and that gain is counted. One that runs out of steps may have up to 50 meV left. The size correction (after Kumagai and Oba) uses a static permittivity of 8.5 to 10.3 by axis.", "A limit is the Fermi level at which the first of these native defects costs nothing, and says nothing of whether a dopant dissolves or is shallow.", "The remaining notes are on the crystal's structure and ground state.", "The gap in r²SCAN is typically 20 to 30% too narrow, by our tests."], "caution": "Some of these results are doubtful; see the notes after them.", "values": {"host_band_gap_eV": 6.73, "p_type_limit_above_valence_band_eV": 1.34, "n_type_limit_below_conduction_band_eV": 0.98, "growth_for_these_limits": "the best for each doping"}, "structure": {"cell": {"a": 4.701, "b": 10.852, "c": 5.595, "beta": 96.09}, "sites": [["Y", "4e", 0.388, 0.1507, 0.5927], ["Si", "4e", 0.1405, 0.6118, 0.3566], ["O", "2a", 0, 0, 0], ["O", "4e", 0.1178, 0.2019, 0.2512], ["O", "4e", 0.2946, 0.5513, 0.135], ["O", "4e", 0.3771, 0.6823, 0.5399]], "relaxed_in": "r²SCAN", "starting_structure": "a calculated one from the Materials Project"}, "ground_state": {"method": "r²SCAN", "program": "our DFT code", "energy_above_hull_meV_per_atom": 0, "magnetic_order": "none"}, "notes_on_the_results": {"notes": ["Aligned by the mean electrostatic potential, HSE06's valence-band top lies 0.81 eV below r²SCAN's, and its conduction-band bottom 0.30 eV above r²SCAN's, whose gap is 5.61 eV with the supercell's settings. The chemical potentials are bounded by the crystal's competing phases, calculated in our DFT code with r²SCAN at 0 K, and by O₂ at 1000 K and 1 bar, with free energies from CODATA and the NIST-JANAF tables. Any lower form of its own formula is ignored.", "p-type limit: 1.34 eV, counted from the valence-band top into the gap. With the Fermi level there, the O vacancy (2+) costs nothing. This is in the growth that favours p-type doping most, with chemical potentials, counted from the elements at 0 K, of −8.32 eV for Y, −7.11 eV for Si and −1.10 eV for O, in equilibrium with O₂ gas at 1000 K and 1 bar and solid Y₂SiO₅ from the Materials Project.", "In that growth, with the Fermi level at the valence-band top, the formation energies, in the order in which the donors would pin it, are −2.67 eV for the O vacancy (2+), −2.64 eV for interstitial Y (3+), −3.76 eV for Y on O (5+), −2.56 eV for the Si₂O₇ vacancy (6+), −1.65 eV for interstitial Si (4+), −0.41 eV for Y on O (4+, spin 1/2), −0.61 eV for Si on O (6+), −0.42 eV for Si on O (5+, spin 1/2), 0.55 eV for the Si₂O₇ vacancy (5+, spin 1/2), 1.14 eV for Si on O (4+), 1.28 eV for interstitial Si (3+, spin 1/2), 1.38 eV for interstitial Y (2+, spin 1/2), 2.53 eV for Y on O (3+), 1.22 eV for Si on Y (+), 4.78 eV for Si on O (3+, spin 1/2), 6.70 eV for O on Si (3+, spin 1/2), 6.10 eV for O on Si (2+), 6.39 eV for Y on O (2+, spin 1/2), 7.13 eV for O on Y (2+, spin 3/2), 7.28 eV for Si on O (2+), 7.39 eV for O on Si (+, spin 1/2), 7.80 eV for O on Y (+, spin 1), 11.98 eV for Si on O (+, spin 1/2) and 12.66 eV for Y on O (+). Where a defect costs more at a greater charge, by these energies it never takes that charge with the Fermi level in the gap. For a lower form of Si on O (6+) there is only a rough estimate from PBEsol, by which it would pin the Fermi level later. Around the O vacancy (2+), its 2 nearest Si (at first 1.63 Å away) move about 0.9 Å outwards.", "n-type limit: 0.98 eV, counted from the conduction-band bottom into the gap. With the Fermi level there, interstitial O (2−) costs nothing. This is in the growth that favours n-type doping most, with chemical potentials, counted from the elements at 0 K, of −2.99 eV for Y, 0.00 eV for Si and −4.65 eV for O, in equilibrium with elemental Si and solid Y₂SiO₅ from the Materials Project.", "In that growth, with the Fermi level at the conduction-band bottom, the formation energies, in the order in which the acceptors would pin it, are −1.96 eV for interstitial O (2−), −2.09 eV for the Y vacancy (3−), −2.34 eV for O on Y (5−), −0.84 eV for the Si vacancy (4−), 0.33 eV for O on Si (6−), 1.01 eV for O on Y (4−, spin 1/2), 1.45 eV for Si on O (4−), 0.75 eV for Si on O (2−), 2.31 eV for O on Si (5−, spin 1/2), 1.39 eV for Si on O (3−, spin 1/2), 2.26 eV for the Si vacancy (3−, spin 1/2), 1.08 eV for Y on Si (−), 4.48 eV for O on Si (4−), 2.50 eV for the Y vacancy (2−, spin 1/2), 4.10 eV for O on Y (3−), 6.81 eV for Y on O (4−, spin 1/2), 6.24 eV for Y on O (3−), 2.56 eV for Si on O (−, spin 1/2), 8.08 eV for O on Si (3−, spin 1/2), 2.93 eV for interstitial O (−, spin 1/2), 6.09 eV for Y on O (2−, spin 1/2), 7.59 eV for O on Y (2−, spin 1/2), 10.15 eV for O on Si (2−), 7.36 eV for Y on O (−, spin 1), 11.93 eV for O on Y (−) and 13.93 eV for O on Si (−, spin 1/2). Where a defect costs more at a greater charge, by these energies it never takes that charge with the Fermi level in the gap. Interstitial O (2−) has 2 Si at 1.74 to 1.81 Å and 1 Y at 2.29 Å, and one O atom has moved 1.1 Å away from it.", "HSE06 often falls short in a gap this wide. DD-RSH-CAM, a hybrid whose exact exchange follows the crystal's screening in r²SCAN, puts the band edges 8.7 eV apart, by our DFT code and without spin–orbit coupling. In oxides that is often 0.5 eV or more too wide. With its edges in place of HSE06's, the same defects would give a p-type limit of 2.79 eV and an n-type limit of 1.54 eV. In our tests on four oxides and nitrides, published n-type limits lay within about 0.2 eV of DD-RSH-CAM's, and three p-type ones between the two hybrids'.", "The O vacancy (3+), O on Y (3+) and O on Si (4+) are left out, since each doesn't hold that charge here, and takes electrons from the valence band or from distant atoms. Whether a defect holds a charge was tested only in PBEsol or r²SCAN, so a state that is left out might be held with the Fermi level between r²SCAN's band edge and HSE06's. One of the runs for each of O on Si (2+), O on Y (5−), O on Si (6−) and O on Si (3−, spin 1/2) gave no usable energy, so a cheaper form may have been missed. A hole or an electron in a wide orbital that is made of a band's own states is taken to move with that band's edge from r²SCAN to HSE06. The formation energies above include that change, which is 0.81 eV for O on Si (3+, spin 1/2).", "Another form of this crystal is 1 meV per atom lower, so this one may be unstable to a distortion that this supercell can't hold."]}, "run_times": {"this_property": ["Our DFT code, r²SCAN single point (22 atoms, 40 k-points): 12 s on 4 vCPUs (Intel Xeon 6975P-C).", "Our DFT code, HSE06 single point with band energies (22 atoms, 20 k-points, bands at 3 k-points): 71 s on 16 vCPUs (AMD EPYC).", "Our DFT code, r²SCAN single point with band energies (22 atoms, 72 k-points, bands at 4 k-points): 15 s on 4 vCPUs (AMD EPYC).", "Our DFT code, r²SCAN DFPT Γ-point phonons, permittivity and Born charges with their ground state (22 atoms, 40 k-points, further k-points of its own for the field's response): 2.4 min on 4 vCPUs (Intel Xeon 6975P-C).", "pydefect, finite-size charge corrections, 165 runs: 2 to 6 s each on 4 vCPUs, summing to 7.7 min.", "Our DFT code, r²SCAN DFPT permittivity and Born charges with their ground state (22 atoms, 40 k-points, further k-points of its own for the field's response): 23 s on 4 vCPUs (AMD EPYC 9R45).", "Our DFT code, RPA@r²SCAN dielectric matrix at one q-point with its ground state (22 atoms, 3 k-points, 1,184 empty bands, 150 eV screening cutoff): 22 s on 16 vCPUs (AMD EPYC).", "Our DFT code, DD-RSH-CAM single point (22 atoms, 20 k-points): 45 s on 16 vCPUs (AMD EPYC).", "Our DFT code, DD-RSH-CAM's screened stand-in single point with band energies (22 atoms, 20 k-points, bands at 3 k-points): 97 s on 16 vCPUs (AMD EPYC).", "Its runs, timed or not, include those on the perfect crystal, and any on an element, but not those behind its hull of competing phases."]}}